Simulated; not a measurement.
{"formula": "Sr5Ge2P", "space_group": "I4/mcm", "property": "Bader charges", "method": {"name": "r²SCAN, with Bader's analysis of the density", "program": "our DFT code", "known_error": "In our tests on over 100 crystals, our DFT code's and VASP's mean charges of an element differed by 0.01 e in the median, and by about 0.3 e at most, in perchlorates, where our DFT code's match a calculation with all the electrons."}, "notes": ["A Bader charge is not an oxidation state: in a salt it's usually smaller, and in an alloy it also counts how the atoms share the space.", "Our own script averages the atoms' charges, and gives any maximum of the density on a bond between two like atoms of a non-metal or metalloid to those atoms.", "Electrons between the atoms, as in an electride, count as an atom's unless the density has a maximum there."], "caution": "The crystal's structure or ground state is in some doubt; see the notes after the results.", "structure": {"cell": {"a": 8.125, "c": 15.156}, "sites": [["Sr", "4c", 0, 0, 0], ["Sr", "16l", 0.1737, 0.6737, 0.1449], ["Ge", "8h", 0.3851, 0.8851, 0], ["P", "4a", 0, 0, 0.25]], "relaxed_in": "r²SCAN", "starting_structure": "a calculated one from the Alexandria database"}, "values": {"mean_charges_e": {"Sr": 1.26, "Ge": -1.89, "P": -2.17}, "mean_basin_volumes_Å3": {"Sr": 22.8, "Ge": 40.4, "P": 48.2}, "electrons_outside_the_atoms_per_formula_unit": 0.34}, "ground_state": {"method": "r²SCAN", "program": "our DFT code", "energy_above_hull_meV_per_atom": 49, "magnetic_order": "ferromagnetic", "kind_of_order_is_decided_in_this_method": false}, "notes_on_the_results": {"notes": ["The density has maxima away from the nuclei, whose 0.34 electrons per formula unit belong to no atom.", "The basins leave out 3% of the cell, where the density is under 0.001 electrons per bohr³ or belongs to no atom.", "The remaining notes are on the crystal's structure and ground state.", "The magnetic order is undecided, since a rougher run with opposed spins, which are slight within the atomic spheres, ended near or below parallel spins and wasn't followed up. DFT often gives a metal weak moments that the real one lacks, so this one's may not be real."]}, "run_times": {"this_property": ["Our DFT code, r²SCAN single point with Bader charges (16 atoms, 200 k-points, spin-polarised): 45 s on 16 vCPUs (Intel Xeon)."]}}